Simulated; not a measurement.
{"formula": "Co6NiRh", "space_group": "P-6m2", "property": "Bader charges", "method": {"name": "r²SCAN, with Bader's analysis of the density", "program": "our DFT code", "known_error": "In our tests on over 100 crystals, our DFT code's and VASP's mean charges of an element differed by 0.01 e in the median, and by about 0.3 e at most, in perchlorates, where our DFT code's match a calculation with all the electrons."}, "notes": ["A Bader charge is not an oxidation state: in a salt it's usually smaller, and in an alloy it also counts how the atoms share the space.", "Our own script averages the atoms' charges, and gives any maximum of the density on a bond between two like atoms of a non-metal or metalloid to those atoms.", "Electrons between the atoms, as in an electride, count as an atom's unless the density has a maximum there.", "The remaining notes are on the crystal's structure and ground state.", "r²SCAN puts the magnetic metals Cr, Fe and Co too low in energy beside many of their compounds, so one that has been made can seem unstable, most of all where that element is among its competing phases.", "r²SCAN can give a metal moments that are too large, or that the real one lacks, and can choose the wrong order."], "caution": "The crystal's structure or ground state is in some doubt; see the notes after the results.", "structure": {"cell": {"a": 5.049, "c": 4.042}, "sites": [["Co", "3j", 0.5067, 0.4933, 0], ["Co", "3k", 0.8321, 0.1679, 0.5], ["Ni", "1a", 0, 0, 0], ["Rh", "1d", "1/3", "2/3", 0.5]], "relaxed_in": "r²SCAN", "starting_structure": "a calculated one from the Alexandria database"}, "values": {"mean_charges_e": {"Co": 0.12, "Ni": -0.17, "Rh": -0.57}, "mean_basin_volumes_Å3": {"Co": 10.5, "Ni": 11.3, "Rh": 14.7}}, "ground_state": {"method": "r²SCAN", "program": "our DFT code", "energy_above_hull_meV_per_atom": 31, "magnetic_order": "ferromagnetic"}, "notes_on_the_results": {"notes": ["The remaining notes are on the crystal's structure and ground state.", "The ground state leaves out spin–orbit coupling, which is strong on Rh, and can change or remove the moments, and with them the order and any gap."]}, "run_times": {"this_property": ["Our DFT code, r²SCAN single point with Bader charges (8 atoms, 1,200 k-points, spin-polarised): 1.9 min on 4 vCPUs (AMD EPYC)."]}}